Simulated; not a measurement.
{"material": "amorphous Ga₀.₆Ti₀.₄O₁.₇ on monolayer WSe₂", "family": "amorphous insulators on monolayer channels", "design": {"channel": "WSe2", "host": "Ga", "guest": "Ti", "share": 0.4, "nitrogen": 0}, "what": "one periodic stack of amorphous Ga₀.₆Ti₀.₄O₁.₇ and monolayer WSe₂, with two interfaces", "formula": "Ga30Ti20W12H8O89Se24", "method": "A stack is periodic, with one perfect trigonal prismatic sheet of 12 formula units between the two faces of a film of the insulator. The film was melted and quenched alone by the learned potential PET-MAD, with every mass set to 25 u, and four hydrogens on each face, which extra anions balance (two H₂O in an oxide). Restraints kept it within 21 Å, the anions apart, and each hydrogen on an anion near its face. That potential, with D3's dispersion, laid the sheet on the film and set the stack's height. Then r²SCAN+rVV10 relaxed its atoms for up to about eight steps at Γ, and r²SCAN at one other k-point lined up the sheet and the film's middle by the potentials at their atoms. The insulator's edges are medians over 6 cells of the glass alone, which PET-MAD quenched and r²SCAN relaxed. They are from PBE0 with 1/ε∞ of exact exchange, in one snapshot of PET-MAD's zero-point and 300 K vibrations. The sheet is cut from the 2H crystal, as r²SCAN+rVV10 relaxes that. Its edges are the free sheet's in HSE06, each moved as spin–orbit coupling moves r²SCAN's. The code is our DFT code, but for the crystal, the spin–orbit shifts and the glass's ε∞, which are VASP's.", "check_against_measurements": {"summary": "This method failed its check, against 20 barriers for holes by photoemission on MoS₂ and WS₂ of one or more layers. A change of insulator was 1.31 eV off (root mean square), where 0.5 was allowed and predicting no change gives 1.28. The values were 1.0 eV off, and the worst, one each of TiO₂ and ZnO, 2.5 eV. Three changes of channel on silica were 0.95 eV off, against 0.57. Six conduction edges by internal photoemission were from 0.4 eV too low to 1.4 eV too high. These figures are from before hydrogen was tethered to the anions in the melt. The channel's gap, which the barrier for electrons subtracts, is unchecked, as are the density, the permittivity and the bonds.", "properties": {}}, "caveats": ["The barriers rest on the dipoles of the film's faces, which the potential and the assumed amount of hydrogen set, and the standard errors leave that out. The potential feels no long-range field, and nothing keeps a film unpolarised. So a stack's barriers are for the film's middle, between faces whose own can differ by 2 eV. An insulator that is grown on a sheet may meet it quite differently, and its screening of the sheet's gap isn't included.", "A stack has a gap if r²SCAN gives it over 0.3 eV at its one k-point. The others are averaged in, and the mean is unsound if they are the majority.", "By our own rule, a cell is partly crystallised if its cations' strongest Bragg peak is over half a perfect crystal's. Glassy ones have 0.15 to 0.4 of it, and some lie between.", "The hybrid's gaps of these glasses can miss those of real films by about 2 eV either way. Silica's is 9.9 eV against a measured 8.9 (Afanas'ev and Stesmans, 2000).", "The quick quench leaves defects in some films, such as molecules of water, or silicon with under four anions."], "this_stack": {"electron_barrier_ev": 0.532, "hole_barrier_ev": 3.271, "r2scan_gap_at_one_k_point_ev": 1.404}, "mean_of_all_stacks": {"electron_barrier_ev": 0.249, "hole_barrier_ev": 3.554, "percent_with_a_gap": 100.0}, "partly_crystallised": false, "strongest_bragg_peak_of_the_cations": 0.232, "closest_pair_across_without_hydrogen": {"atoms": "Se–O", "angstrom": 2.95}, "hydrogens_on_no_anion": 0, "oxygens_with_two_or_more_hydrogens": 0, "quench_ps": 14.1, "structure_from_learned_potential": {"lattice_angstrom": [[11.424, 0.0, 0.0], [-5.712, 9.894, 0.0], [0.0, 0.0, 26.966]], "sites_fractional": [["W", 0.1556, 0.6507, 0.0516], ["Se", 0.822, 0.317, 0.9895], ["Se", 0.8212, 0.3153, 0.1112], ["W", 0.3219, 0.9838, 0.0517], ["Se", 0.9895, 0.6514, 0.9898], ["Se", 0.9883, 0.6497, 0.1132], ["W", 0.1553, 0.1502, 0.0518], ["Se", 0.8216, 0.8165, 0.9905], ["Se", 0.8222, 0.8174, 0.1135], ["W", 0.3219, 0.4839, 0.0519], ["Se", 0.9889, 0.1492, 0.9895], ["Se", 0.9884, 0.1504, 0.1132], ["W", 0.4886, 0.8171, 0.0518], ["Se", 0.1564, 0.4844, 0.9898], ["Se", 0.154, 0.483, 0.1133], ["W", 0.4883, 0.3172, 0.0518], ["Se", 0.1553, 0.9834, 0.99], ["Se", 0.1553, 0.9839, 0.1136], ["W", 0.6547, 0.6502, 0.052], ["Se", 0.3218, 0.3173, 0.9902], ["Se", 0.3217, 0.3171, 0.1137], ["W", 0.8217, 0.9838, 0.0515], ["Se", 0.4887, 0.6505, 0.9901], ["Se", 0.4883, 0.6506, 0.1138], ["W", 0.6536, 0.1487, 0.0508], ["Se", 0.3226, 0.8174, 0.9901], ["Se", 0.3215, 0.8171, 0.1135], ["W", 0.822, 0.4845, 0.0512], ["Se", 0.4874, 0.1503, 0.9896], ["Se", 0.489, 0.1506, 0.1132], ["W", 0.9891, 0.8172, 0.0519], ["Se", 0.655, 0.4842, 0.99], ["Se", 0.656, 0.4837, 0.1134], ["W", 0.9895, 0.3164, 0.0509], ["Se", 0.6551, 0.9825, 0.9895], ["Se", 0.6554, 0.9843, 0.1132], ["O", 0.1539, 0.1702, 0.247], ["O", 0.271, 0.5548, 0.6223], ["Ga", 0.8177, 0.5001, 0.7357], ["O", 0.7243, 0.1298, 0.6702], ["Ga", 0.4748, 0.8751, 0.3522], ["O", 0.5135, 0.5785, 0.7905], ["Ga", 0.3514, 0.4497, 0.6825], ["Ga", 0.9032, 0.7455, 0.5446], ["O", 0.3547, 0.2071, 0.3298], ["O", 0.805, 0.5964, 0.394], ["O", 0.3808, 0.4049, 0.6216], ["O", 0.3823, 0.1103, 0.4476], ["Ga", 0.1006, 0.4695, 0.6473], ["O", 0.8327, 0.3917, 0.434], ["Ti", 0.6871, 0.7096, 0.7543], ["O", 0.4989, 0.164, 0.6266], ["O", 0.5342, 0.1739, 0.52], ["Ti", 0.1799, 0.0175, 0.4674], ["Ti", 0.5162, 0.0497, 0.4682], ["Ti", 0.5104, 0.4121, 0.7792], ["O", 0.7411, 0.4403, 0.5316], ["O", 0.9763, 0.3916, 0.5184], ["O", 0.6029, 0.8256, 0.7653], ["O", 0.9329, 0.165, 0.7279], ["O", 0.1269, 0.8501, 0.6968], ["O", 0.5142, 0.2751, 0.81], ["O", 0.9023, 0.817, 0.3489], ["Ti", 0.0479, 0.1844, 0.6824], ["Ga", 0.9032, 0.9401, 0.8338], ["Ga", 0.3377, 0.4667, 0.4659], ["Ga", 0.2152, 0.2359, 0.3077], ["O", 0.6007, 0.4134, 0.4548], ["O", 0.1638, 0.1603, 0.6122], ["O", 0.6921, 0.1278, 0.4611], ["Ti", 0.2927, 0.295, 0.5714], ["O", 0.0981, 0.6749, 0.3535], ["Ti", 0.903, 0.4566, 0.5585], ["O", 0.9485, 0.1804, 0.4468], ["O", 0.8422, 0.4485, 0.3283], ["O", 0.9097, 0.037, 0.635], ["Ga", 0.9739, 0.2264, 0.379], ["Ga", 0.538, 0.2855, 0.6792], ["O", 0.711, 0.1453, 0.7807], ["O", 0.8755, 0.8307, 0.7721], ["O", 0.6673, 0.6788, 0.6914], ["O", 0.9697, 0.9411, 0.535], ["O", 0.494, 0.7352, 0.5902], ["Ga", 0.7216, 0.6032, 0.6408], ["O", 0.7587, 0.6954, 0.5851], ["Ga", 0.5313, 0.3532, 0.3289], ["O", 0.4955, 0.9969, 0.8218], ["Ti", 0.715, 0.6912, 0.3666], ["Ga", 0.5544, 0.1575, 0.7787], ["O", 0.387, 0.7271, 0.8391], ["Ti", 0.795, 0.4683, 0.2647], ["Ga", 0.8137, 0.23, 0.7255], ["O", 0.2134, 0.521, 0.7883], ["O", 0.5755, 0.245, 0.3663], ["O", 0.2501, 0.6895, 0.548], ["O", 0.3438, 0.3223, 0.4435], ["O", 0.1904, 0.9621, 0.7877], ["Ga", 0.3052, 0.9127, 0.7155], ["Ga", 0.6458, 0.7107, 0.4814], ["Ga", 0.5524, 0.0422, 0.6442], ["O", 0.6573, 0.7508, 0.4138], ["O", 0.9813, 0.2911, 0.6335], ["O", 0.6759, 0.317, 0.7248], ["O", 0.4699, 0.6186, 0.4993], ["O", 0.872, 0.414, 0.2178], ["O", 0.6157, 0.3935, 0.2688], ["O", 0.1897, 0.9915, 0.3911], ["O", 0.6044, 0.7102, 0.3151], ["O", 0.7008, 0.5445, 0.7694], ["Ga", 0.3357, 0.5947, 0.5555], ["O", 0.4698, 0.8983, 0.4993], ["Ti", 0.4377, 0.2728, 0.4841], ["O", 0.7603, 0.955, 0.8513], ["O", 0.9323, 0.4176, 0.7383], ["Ti", 0.184, 0.5843, 0.385], ["O", 0.0332, 0.8265, 0.6019], ["Ga", 0.4011, 0.7181, 0.6499], ["O", 0.9681, 0.6303, 0.5191], ["O", 0.4069, 0.8785, 0.6656], ["O", 0.2016, 0.817, 0.8753], ["O", 0.2761, 0.7786, 0.7634], ["O", 0.4051, 0.6259, 0.7067], ["Ga", 0.4207, 0.673, 0.7763], ["Ga", 0.0274, 0.9787, 0.3766], ["O", 0.0616, 0.1433, 0.3491], ["O", 0.0719, 0.4101, 0.374], ["O", 0.4706, 0.3443, 0.5477], ["O", 0.3585, 0.6995, 0.3407], ["O", 0.1408, 0.6215, 0.6896], ["O", 0.8886, 0.6481, 0.2766], ["O", 0.4404, 0.0898, 0.7233], ["Ga", 0.864, 0.2703, 0.4726], ["O", 0.8673, 0.6185, 0.6815], ["O", 0.146, 0.1216, 0.7179], ["O", 0.2483, 0.1506, 0.5163], ["O", 0.3305, 0.5374, 0.4053], ["O", 0.9683, 0.8582, 0.8747], ["O", 0.0066, 0.5506, 0.6134], ["Ti", 0.8321, 0.1404, 0.6079], ["Ti", 0.9371, 0.6493, 0.3425], ["Ga", 0.0336, 0.823, 0.7584], ["O", 0.171, 0.8733, 0.4901], ["O", 0.6254, 0.9473, 0.317], ["Ti", 0.1916, 0.1267, 0.7815], ["O", 0.6403, 0.0139, 0.5909], ["O", 0.7121, 0.8858, 0.5053], ["Ga", 0.7575, 0.303, 0.3738], ["Ga", 0.5724, 0.8775, 0.5463], ["O", 0.2554, 0.4133, 0.5305], ["Ga", 0.1525, 0.7062, 0.5013], ["Ga", 0.0258, 0.9881, 0.6006], ["O", 0.3115, 0.3192, 0.7999], ["O", 0.8886, 0.1282, 0.5425], ["Ga", 0.6538, 0.9742, 0.8076], ["Ga", 0.0355, 0.7079, 0.6494], ["O", 0.6353, 0.4189, 0.6309], ["O", 0.053, 0.0988, 0.8162], ["Ti", 0.3285, 0.8422, 0.8292], ["O", 0.4407, 0.9746, 0.3937], ["Ti", 0.7727, 0.5132, 0.4632], ["O", 0.769, 0.2843, 0.5862], ["O", 0.9927, 0.6463, 0.7732], ["O", 0.8071, 0.1814, 0.356], ["O", 0.31, 0.4241, 0.3096], ["Ga", 0.3779, 0.0974, 0.3775], ["Ti", 0.1005, 0.5762, 0.7524], ["O", 0.5517, 0.5077, 0.3594], ["Ti", 0.611, 0.2953, 0.5724], ["O", 0.1703, 0.3732, 0.6945], ["O", 0.4513, 0.3686, 0.7136], ["O", 0.7864, 0.68, 0.4861], ["O", 0.1684, 0.6267, 0.4451], ["Ti", 0.4213, 0.5636, 0.3451], ["Ti", 0.8933, 0.0223, 0.4946], ["O", 0.0017, 0.9867, 0.4446], ["H", 0.838, 0.3275, 0.2021], ["H", 0.6268, 0.8056, 0.3097], ["H", 0.2244, 0.2141, 0.2227], ["H", 0.6961, 0.036, 0.3311], ["H", 0.9082, 0.8144, 0.9023], ["H", 0.13, 0.839, 0.8743], ["H", 0.2641, 0.3697, 0.7974], ["H", 0.2175, 0.5376, 0.8237]]}, "structure_after_r2scan": {"lattice_angstrom": [[11.424, 0.0, 0.0], [-5.712, 9.894, 0.0], [0.0, 0.0, 26.966]], "sites_fractional": [["W", 0.1568, 0.6345, 0.0257], ["Se", 0.8228, 0.3006, 0.9639], ["Se", 0.8237, 0.3008, 0.0875], ["W", 0.3235, 0.9678, 0.0262], ["Se", 0.9897, 0.6341, 0.9639], ["Se", 0.9903, 0.6344, 0.0878], ["W", 0.1562, 0.134, 0.0258], ["Se", 0.8219, 0.8001, 0.9647], ["Se", 0.8234, 0.8012, 0.0877], ["W", 0.3235, 0.4678, 0.0257], ["Se", 0.99, 0.1338, 0.9634], ["Se", 0.9899, 0.1346, 0.0877], ["W", 0.4908, 0.8006, 0.0265], ["Se", 0.1573, 0.4684, 0.9635], ["Se", 0.1565, 0.4675, 0.0875], ["W", 0.49, 0.3007, 0.0259], ["Se", 0.1575, 0.9681, 0.9642], ["Se", 0.1565, 0.9676, 0.088], ["W", 0.6556, 0.6332, 0.0263], ["Se", 0.3232, 0.3006, 0.9638], ["Se", 0.3231, 0.3008, 0.0877], ["W", 0.8232, 0.9684, 0.0258], ["Se", 0.4903, 0.6346, 0.964], ["Se", 0.4894, 0.6332, 0.0883], ["W", 0.656, 0.1337, 0.0259], ["Se", 0.3262, 0.8019, 0.9647], ["Se", 0.3231, 0.8005, 0.088], ["W", 0.8232, 0.4679, 0.0259], ["Se", 0.4895, 0.1338, 0.9638], ["Se", 0.49, 0.1344, 0.088], ["W", 0.9905, 0.801, 0.0259], ["Se", 0.6563, 0.4675, 0.964], ["Se", 0.6565, 0.467, 0.0881], ["W", 0.9905, 0.3008, 0.0255], ["Se", 0.6557, 0.9671, 0.964], ["Se", 0.6573, 0.9681, 0.0881], ["O", 0.1441, 0.1599, 0.257], ["O", 0.2723, 0.5577, 0.629], ["Ga", 0.8232, 0.5142, 0.7452], ["O", 0.7325, 0.1514, 0.6817], ["Ga", 0.4714, 0.8735, 0.3614], ["O", 0.522, 0.5877, 0.7914], ["Ga", 0.3538, 0.4657, 0.6865], ["Ga", 0.9052, 0.7537, 0.5502], ["O", 0.3458, 0.2043, 0.3401], ["O", 0.7956, 0.592, 0.3991], ["O", 0.3832, 0.41, 0.6275], ["O", 0.3776, 0.1096, 0.4561], ["Ga", 0.1, 0.4749, 0.653], ["O", 0.8259, 0.3932, 0.4398], ["Ti", 0.6968, 0.7245, 0.7595], ["O", 0.5083, 0.1814, 0.6359], ["O", 0.5328, 0.1769, 0.5272], ["Ti", 0.1734, 0.019, 0.4761], ["Ti", 0.5128, 0.0494, 0.4762], ["Ti", 0.5207, 0.4205, 0.7811], ["O", 0.7411, 0.4425, 0.5372], ["O", 0.9764, 0.3971, 0.5234], ["O", 0.6105, 0.8369, 0.7722], ["O", 0.947, 0.1619, 0.7394], ["O", 0.1284, 0.8515, 0.703], ["O", 0.4553, 0.2387, 0.8065], ["O", 0.8949, 0.8157, 0.3568], ["Ti", 0.065, 0.1921, 0.6916], ["Ga", 0.9287, 0.9639, 0.8312], ["Ga", 0.3341, 0.4644, 0.4724], ["Ga", 0.2077, 0.2325, 0.3163], ["O", 0.5955, 0.4175, 0.4625], ["O", 0.1617, 0.1642, 0.6217], ["O", 0.6889, 0.1277, 0.4698], ["Ti", 0.2927, 0.2961, 0.5787], ["O", 0.088, 0.6691, 0.3535], ["Ti", 0.9041, 0.4614, 0.5644], ["O", 0.945, 0.1838, 0.4551], ["O", 0.8297, 0.4416, 0.3312], ["O", 0.9112, 0.0422, 0.6454], ["Ga", 0.9696, 0.2275, 0.3867], ["Ga", 0.5483, 0.3166, 0.6822], ["O", 0.7186, 0.1622, 0.7885], ["O", 0.8892, 0.8533, 0.7702], ["O", 0.6681, 0.6865, 0.6971], ["O", 0.97, 0.9498, 0.543], ["O", 0.4946, 0.7395, 0.5967], ["Ga", 0.7303, 0.6203, 0.6465], ["O", 0.761, 0.7105, 0.5905], ["Ga", 0.5202, 0.3529, 0.3403], ["O", 0.5039, 0.0006, 0.8283], ["Ti", 0.7092, 0.6933, 0.3739], ["Ga", 0.5543, 0.1607, 0.7839], ["O", 0.3953, 0.7247, 0.8461], ["Ti", 0.7711, 0.4621, 0.2685], ["Ga", 0.8375, 0.2347, 0.7365], ["O", 0.2121, 0.5193, 0.7956], ["O", 0.5685, 0.2442, 0.3754], ["O", 0.2442, 0.6802, 0.5518], ["O", 0.3377, 0.3183, 0.4497], ["O", 0.2207, 0.9693, 0.7859], ["Ga", 0.3035, 0.9121, 0.7254], ["Ga", 0.6452, 0.7185, 0.489], ["Ga", 0.5499, 0.0545, 0.6627], ["O", 0.6561, 0.7589, 0.4211], ["O", 0.982, 0.2952, 0.6447], ["O", 0.6507, 0.3433, 0.7403], ["O", 0.4682, 0.6169, 0.5052], ["O", 0.8246, 0.4077, 0.2147], ["O", 0.596, 0.3952, 0.2789], ["O", 0.1827, 0.9887, 0.4007], ["O", 0.5957, 0.7056, 0.322], ["O", 0.7145, 0.5662, 0.7815], ["Ga", 0.3407, 0.5977, 0.5614], ["O", 0.469, 0.9049, 0.5114], ["Ti", 0.4348, 0.2739, 0.4912], ["O", 0.79, 0.9813, 0.8516], ["O", 0.9269, 0.4218, 0.7476], ["Ti", 0.1757, 0.5872, 0.3894], ["O", 0.0309, 0.83, 0.6091], ["Ga", 0.3992, 0.7267, 0.6549], ["O", 0.9658, 0.6348, 0.5254], ["O", 0.3953, 0.8792, 0.6695], ["O", 0.1895, 0.8015, 0.8716], ["O", 0.2853, 0.773, 0.7702], ["O", 0.4071, 0.6382, 0.7121], ["Ga", 0.4271, 0.6814, 0.7812], ["Ga", 0.0203, 0.9759, 0.3853], ["O", 0.0559, 0.142, 0.3585], ["O", 0.0637, 0.4112, 0.381], ["O", 0.4697, 0.3454, 0.5548], ["O", 0.3525, 0.6996, 0.3483], ["O", 0.1382, 0.62, 0.6971], ["O", 0.8665, 0.642, 0.2828], ["O", 0.4651, 0.075, 0.7261], ["Ga", 0.8595, 0.2751, 0.4788], ["O", 0.8683, 0.6242, 0.6885], ["O", 0.1754, 0.1442, 0.7272], ["O", 0.2461, 0.1545, 0.5244], ["O", 0.3216, 0.5368, 0.4133], ["O", 0.9879, 0.8546, 0.8603], ["O", 0.0087, 0.557, 0.6193], ["Ti", 0.8308, 0.1439, 0.6194], ["Ti", 0.924, 0.6408, 0.3461], ["Ga", 0.044, 0.8355, 0.7662], ["O", 0.1674, 0.8778, 0.5007], ["O", 0.6208, 0.9462, 0.3257], ["Ti", 0.2389, 0.1494, 0.7891], ["O", 0.639, 0.0184, 0.607], ["O", 0.7097, 0.8916, 0.5147], ["Ga", 0.7514, 0.303, 0.3794], ["Ga", 0.5779, 0.8921, 0.5581], ["O", 0.2559, 0.413, 0.5378], ["Ga", 0.1499, 0.7091, 0.5074], ["Ga", 0.0224, 0.991, 0.6093], ["O", 0.3277, 0.348, 0.8028], ["O", 0.8828, 0.1314, 0.5527], ["Ga", 0.6648, 0.9879, 0.8137], ["Ga", 0.0367, 0.7125, 0.6564], ["O", 0.6497, 0.4378, 0.6341], ["O", 0.0987, 0.1101, 0.8259], ["Ti", 0.3383, 0.8407, 0.8363], ["O", 0.4361, 0.9727, 0.403], ["Ti", 0.7683, 0.5167, 0.4692], ["O", 0.7722, 0.29, 0.5925], ["O", 0.9993, 0.6558, 0.7797], ["O", 0.8012, 0.1798, 0.3646], ["O", 0.3022, 0.4206, 0.3183], ["Ga", 0.3705, 0.0937, 0.3862], ["Ti", 0.1053, 0.5821, 0.7607], ["O", 0.5421, 0.5084, 0.3704], ["Ti", 0.6136, 0.2981, 0.5787], ["O", 0.1739, 0.3797, 0.7022], ["O", 0.4573, 0.3922, 0.7167], ["O", 0.7852, 0.6851, 0.4921], ["O", 0.1609, 0.6419, 0.4475], ["Ti", 0.4125, 0.5613, 0.3532], ["Ti", 0.8906, 0.0307, 0.5036], ["O", 0.996, 0.9872, 0.4532], ["H", 0.7951, 0.3477, 0.1866], ["H", 0.6179, 0.7998, 0.3152], ["H", 0.2104, 0.201, 0.2312], ["H", 0.6917, 0.0361, 0.339], ["H", 0.9167, 0.7704, 0.8735], ["H", 0.1259, 0.8363, 0.868], ["H", 0.2767, 0.3946, 0.7983], ["H", 0.219, 0.5324, 0.8313]]}, "definitions": "The barrier for holes is the channel's valence edge less the insulator's, and that for electrons is the insulator's conduction edge less the channel's. By our own rule, the glass's valence edge passes over one filled level for every 20 anions, which in oxides usually puts it 0.2 to 0.7 eV under the highest, and with nitrogen can put it further. Its conduction edge passes over up to as many empty levels that are spread over fewer than ten atoms.", "run_times": ["r²SCAN and HSE06 on the channel in our DFT code, 2 runs (3 to 12 atoms): 24 to 45 s each on 16 vCPUs (AMD EPYC, Intel Xeon).", "melt, quench and vibrations of the glass with PET-MAD, 6 runs (116 atoms): 2,229 to 3,043 s each on 4 vCPUs (AMD EPYC).", "r²SCAN relaxation of the glass in our DFT code, 6 runs (116 atoms): 221 to 448 s each on 16 vCPUs (AMD EPYC).", "levels of the glass in our DFT code, once with HSE06 and twice with dielectric-dependent PBE0, 6 runs (116 atoms): 527 to 951 s each on 16 vCPUs (AMD EPYC, Intel Xeon).", "melt and quench of the film with PET-MAD, 16 runs (147 atoms): 1,095 to 5,265 s each on 4 vCPUs (AMD EPYC, Intel Xeon).", "relaxation of the sheet on the film with PET-MAD and D3, 16 runs (183 atoms): 230 to 842 s each on 4 vCPUs (AMD EPYC, Intel Xeon).", "r²SCAN+rVV10 relaxation of the stack in our DFT code, 16 runs (183 atoms): 98 to 645 s each on 16 vCPUs (AMD EPYC, Intel Xeon)."]}